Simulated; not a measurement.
{"material": "amorphous Zr₆₅Ta₃₅ oxide", "nominal_atomic_percent": {"O": 68.5, "Ta": 11.02, "Zr": 20.47}, "how_its_cells_were_made": "The learned potential PET-MAD-S 1.6 cooled 6 melts of about 100 atoms (starting temperature 4200 to 4500 K) at 93 to 98 K/ps, with its pressure corrected to DFT's, to 45% of their starting temperature, and then to 300 K in a few ps. VASP, in r²SCAN+rVV10 without spin, then relaxed each glass's atoms and volume at 0 K. Springs kept the hot anions from pairing. So fast a quench leaves more disorder than a real glass has, and the composition may really crystallise or unmix.", "cell": "Number 6 of 6. One cell's values scatter about the glass's.", "atoms_in_the_cell": {"O": 67, "Ta": 10, "Zr": 21}, "structure": {"method": "A learned potential's quench, last relaxed in r²SCAN+rVV10 by our DFT code.", "cubic_cell_side_angstrom": 10.746, "positions_angstrom": {"O": [[5.45, 3.18, 0.42], [0.68, 0.99, 4.14], [9.54, 3.24, 0.52], [4.51, 2.58, 3.43], [3.95, 8.55, 5.3], [7.35, 0.73, 10.25], [7.55, 3.98, 9.74], [0.27, 8.58, 7.84], [9.37, 6.59, 9.58], [9.99, 1.99, 6.34], [1.24, 4.86, 0.64], [7.08, 8.05, 1.5], [1.71, 3.48, 6.48], [1.47, 6.39, 9.01], [1.4, 10.18, 2.17], [1.58, 9.6, 5.29], [6.63, 9.92, 3.4], [7.39, 3.29, 6.73], [0.49, 1.68, 1.72], [3.81, 5.07, 3.49], [7.13, 0.68, 7.32], [8.96, 5.63, 1.05], [6.63, 6.44, 10.42], [5.18, 3.01, 8.54], [8.39, 6.37, 7.24], [10.5, 5.37, 3.17], [6.58, 5.8, 2.6], [4.48, 5.48, 0.83], [5.32, 10.65, 5.57], [9.05, 9.56, 1.61], [2.73, 7.34, 0.95], [5.07, 3.83, 5.89], [7.21, 3.54, 2.34], [3.63, 1.57, 6.03], [1.95, 3.1, 3.31], [10.37, 4.21, 8.57], [4.67, 0.52, 9.05], [5.24, 9.22, 0.31], [10.16, 9.33, 4.14], [6.69, 1.73, 4.75], [1.16, 0.52, 7.01], [6.13, 8.83, 8.13], [9.46, 3.22, 3.32], [4.78, 7.65, 2.73], [8.16, 8.9, 9.84], [4.23, 7.12, 9.76], [10.18, 0.65, 9.02], [8.93, 0.64, 4.52], [7.41, 8.36, 5.46], [8.32, 1.1, 1.87], [2.02, 7.34, 3.66], [8.67, 7.02, 3.34], [3.03, 5.71, 5.8], [3.37, 4.29, 9.64], [0.1, 8.99, 10.44], [0.08, 6.56, 5.77], [5.93, 5.83, 8.0], [1.98, 1.72, 9.13], [5.67, 6.43, 4.97], [3.04, 9.62, 7.65], [3.5, 0.16, 3.7], [3.14, 1.59, 1.09], [0.14, 7.62, 1.75], [2.53, 9.63, 10.24], [8.09, 4.77, 4.8], [5.82, 0.94, 1.8], [9.17, 10.06, 6.75]], "Ta": [[2.21, 1.28, 2.64], [3.65, 6.83, 4.47], [5.35, 0.85, 3.64], [10.68, 10.69, 5.58], [1.49, 8.77, 0.95], [2.52, 5.84, 10.38], [9.25, 4.64, 10.04], [5.26, 7.36, 0.89], [3.24, 10.24, 5.85], [8.48, 5.06, 2.94]], "Zr": [[3.21, 3.73, 5.15], [7.45, 2.44, 0.65], [0.04, 7.35, 3.96], [8.41, 10.62, 8.69], [5.23, 4.22, 2.31], [9.95, 0.29, 2.69], [4.44, 9.27, 9.11], [0.67, 2.51, 7.74], [3.78, 2.06, 9.89], [9.17, 7.74, 0.67], [6.73, 7.72, 3.7], [7.42, 10.26, 5.56], [1.09, 10.11, 8.8], [5.42, 4.79, 9.65], [0.38, 3.74, 2.13], [5.58, 1.99, 6.85], [6.67, 5.17, 6.25], [7.1, 10.16, 1.19], [10.58, 6.68, 7.67], [7.3, 7.3, 8.64], [8.56, 2.67, 5.14]]}}, "density": {"method": "The volume that VASP's r²SCAN+rVV10 gave after the learned potential's quench.", "known_error": "It was 4% from the measured density (root mean square) in 45 oxide glasses and dense films.", "g_per_cm3": 6.42}, "thermal_conductivity": {"method": "Calculated by the harmonic theory of Allen and Feldman, in r²SCAN+rVV10 without spin, by our plane-wave PAW DFT code. That relaxed the cell's atoms again at its volume, to 0.003 eV/Å, and found its force constants by perturbation theory, at 500 eV and Γ. They were interpolated to 4×4×4 wavevectors, with the long-ranged forces of the Born charges. A mode's diffusivity sums its couplings to the others by the heat flux, and we gave that sum's delta function a Gaussian's standard deviation of 1.1 meV, which is four spacings of the lower half of the modes. The modes have Bose–Einstein statistics, and the structure is frozen at every temperature. Anharmonicity, the long free paths of sound waves, any electrons' heat and a film's interfaces are left out.", "known_error": "It usually reads low, and it failed its check on films. For about 55 bulk oxide glasses at room temperature, it gave a median 0.8 of the measured value, and 0.65 to 1.1 for eight in ten. About a quarter of those were measured as diffusivities, which we multiplied by our own heat capacities. For 19 oxide and nitride films the median was 0.8 too, but that range was 0.5 to 1.6, and it predicted the changes between one laboratory's films no better than assuming none. In–Zn and In–Ga–Zn oxides read 0.45 to 0.75, and no oxide of Hf or Zr could be checked. Other temperatures are nearly unchecked, and the cold values can be much lower still, as Si₃N₄'s was at 100 K.", "at_300_k_w_per_m_k": 0.874, "along_x_y_and_z_at_300_k_w_per_m_k": [0.886, 0.914, 0.823], "by_temperature_w_per_m_k": {"100 K": 0.415, "150 K": 0.586, "200 K": 0.714, "250 K": 0.807, "300 K": 0.874, "400 K": 0.96, "500 K": 1.01, "600 K": 1.04}}, "dielectric_response": {"method": "Perturbation theory in r²SCAN+rVV10 by our DFT code, on a shifted 2×2×2 mesh, with the ions' part from the harmonic modes at Γ. One soft mode can dominate that part in a cell.", "known_error": "These weren't themselves checked against measurements. In 356 oxide cells both constants were a median 2% above those of a method in VASP, whose static constant erred by about 25% against measured oxides. That one was 1.6 to 1.8 times too high for five of nine films with much La or Zr, and only 0.4 to 0.6 of the four highest measured constants, those of Nb₂O₅, SrTa₂O₆, LaLuO₃ and a bismuth borate.", "electronic_dielectric_constant": 4.64, "static_dielectric_constant": 21.3, "mean_born_charges_e": {"O": -2.55, "Ta": 6.0, "Zr": 5.27}}, "run_times": ["r²SCAN+rVV10 relaxation, perturbation theory with a field and Allen–Feldman sums in our DFT code (98 atoms): 610 s on 16 vCPUs (AMD EPYC)."]}